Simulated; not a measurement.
{"material": "amorphous SiO₂/largely crystalline HfO₂ with an oxide layer of 75% Sr and 25% Te", "family": "dipole layers between amorphous silica and largely crystalline hafnia", "design": {"dopant": "Te", "codopant": "Sr", "share": 75}, "added_cations_1e14_per_cm2": {"Sr": 5.44, "Te": 1.81}, "method": "Learned potentials made this structure. NEP89 quenched the two films, and PET-MAD relaxed them, and then, with every mass set to 25 u, melted the middle of the stack at 5000 K, held it at 3200 K for 4.5 ps, cooled it to 1400 K in 9 ps and then to 100 K, and relaxed it. r²SCAN at 500 eV (PAW, Γ point, dipole correction) then relaxed it for up to 12 steps, towards 0.12 eV/Å. Atoms tagged 0 stayed where the potentials put them, and those tagged 2 moved as one body. The undoped stacks' and crystalline oxides' values were calculated beforehand in the DFT code, with the same PAW files. A threshold shift is the vacuum step of a blank, which is the same stack with a layer of HfO₂, less this stack's.", "check_against_measurements": "This method missed its check: for six elements, differences between mean shifts were 0.32 V off, where 0.25 was allowed and predicting no change gives 0.44. That supports a large change's direction, and not its size. The other quantities are unchecked. Measured with Sr alone, in other stacks: the most negative of five caps of unknown dose (Kirsch et al., Applied Physics Letters, 2008), whose shifts were 0.25 to 0.6 V in size (Sivasubramani et al., VLSI Symposium 2007). No measured shift was compared for Te.", "limits": "There is no silicon channel, gate metal or fixed charge, and the layer was put at the interface by hand. The potentials have no explicit long-range electrostatics. PET-MAD's energies favour large dipoles more than r²SCAN's do, so it probably exaggerates differences between layers. The slab's free faces can set its gap. The melt's height is fixed by an assumed volume for each oxide, which the added thickness mostly repeats.", "note": "This is one small glass. Its step scatters from glass to glass by 0.6 to 1.2 V, depending on the layer, so only the mean of many is a prediction. A state's shares are as the DFT code divides it among the atoms, and another division would give other shares.", "zero_of_the_shifts": "The blank only adds HfO₂ to HfO₂, which should shift nothing, yet its vacuum step lies 0.26 ± 0.05 V from that of the stack with no layer, for an unknown cause. So the zero of these shifts is unsure by about that much, and those from the blank were mostly more negative than the measured ones.", "threshold_shift_of_all_cells_V": {"mean": -1.175, "standard_error": 0.09, "cells": 128, "mean_from_the_stack_with_no_layer": -0.911}, "r2SCAN": {"vacuum_step_hafnia_less_silica_eV": -1.0, "slab_gap_eV": 3.692, "highest_filled_state_shares": {"O": 0.91, "Si": 0.0, "Hf": 0.03, "Sr": 0.05, "Te": 0.0}, "lowest_empty_state_shares": {"O": 0.45, "Si": 0.04, "Hf": 0.01, "Sr": 0.09, "Te": 0.4}, "threshold_shift_V": 0.031, "largest_force_left_eV_per_angstrom": 0.067, "dopants": {"Sr": {"effective_coordination_number": 5.76, "oxygen_bond_angstrom": 2.57, "share_of_its_oxygens_on_Si": 0.13, "share_of_its_oxygens_on_Hf": 0.74}, "Te": {"effective_coordination_number": 2.99, "oxygen_bond_angstrom": 1.898, "share_of_its_oxygens_on_Si": 0.17, "share_of_its_oxygens_on_Hf": 0.33}}, "Si_O_Si_bridges": 46, "oxygens_on_one_Si": 4, "O_O_bonds": 0}, "structure_from_the_learned_potentials": {"cell_angstrom": [10.5, 10.5, 30.0], "elements": "O O O Si O O Si O O Si Si Si O O Si Si O Si O Si O Si Si Si O O Si O Si O O O Si Si O O Si O O Si O O Si O O O O O O O O O O Si O Si Si O O Si O O O O O O O O Si O O O O Hf Hf O O O O O O O O Hf Hf O O Hf O O O Hf O O O O Hf Hf O O O O Hf O Hf O O O Hf O Hf Hf O O O O O Hf Hf Hf O O O Hf Hf O O Hf O Hf O O O Hf O Hf O O O O Hf O Hf O O Sr Sr O Te O O Sr O O Sr O Te Sr O O Sr O", "tags": "011011110011110001000010000011011101011110111101000011001110011110001010212112212221211212111111112222111222212212111221122122111222221121122211111111111111111111", "positions_angstrom": [[9.99, 1.163, 5.67], [6.796, 1.441, 11.159], [4.919, 0.487, 13.212], [6.334, 0.602, 7.46], [10.063, 8.285, 9.649], [9.214, 5.158, 12.019], [0.186, 4.603, 11.539], [0.377, 9.431, 11.692], [8.33, 4.993, 8.162], [7.31, 4.896, 9.426], [0.011, 1.924, 9.648], [4.228, 8.592, 10.128], [8.214, 9.725, 11.016], [0.198, 3.129, 10.783], [10.016, 8.405, 8.05], [2.273, 7.023, 7.28], [2.165, 5.665, 6.382], [8.036, 6.307, 11.804], [5.89, 4.426, 8.746], [10.462, 2.546, 6.459], [2.137, 4.033, 8.451], [7.879, 7.685, 6.236], [4.061, 3.411, 11.492], [8.198, 4.75, 6.545], [9.816, 9.944, 7.549], [5.176, 10.099, 6.908], [4.969, 8.501, 7.13], [7.59, 0.715, 6.441], [7.001, 2.995, 11.685], [7.449, 6.261, 10.28], [8.616, 7.689, 7.674], [4.018, 1.907, 10.937], [2.688, 4.708, 13.59], [9.519, 8.774, 11.094], [2.608, 6.528, 8.805], [7.78, 3.708, 10.426], [9.007, 10.452, 6.224], [3.379, 3.381, 12.965], [3.307, 4.567, 10.64], [7.71, 0.519, 10.192], [2.655, 0.046, 12.055], [3.49, 7.952, 6.685], [5.036, 6.927, 12.697], [8.945, 7.622, 12.081], [9.047, 1.334, 9.885], [5.882, 5.624, 16.791], [8.546, 9.016, 5.473], [1.185, 4.761, 12.847], [6.987, 0.029, 8.825], [0.841, 7.789, 7.329], [8.214, 6.169, 5.702], [1.482, 3.083, 6.098], [4.542, 7.398, 11.214], [4.211, 0.512, 11.778], [6.249, 7.796, 6.392], [5.566, 3.624, 7.347], [2.233, 5.171, 9.598], [6.619, 6.343, 12.684], [1.131, 0.769, 9.948], [2.477, 4.132, 6.866], [10.492, 2.224, 8.041], [7.557, 2.985, 13.165], [4.88, 9.948, 10.731], [2.604, 8.972, 10.026], [5.595, 3.836, 11.643], [5.664, 2.043, 7.66], [4.088, 3.887, 6.719], [4.992, 8.235, 8.718], [1.667, 10.042, 10.884], [6.736, 4.058, 6.299], [0.858, 5.537, 10.381], [9.41, 3.754, 6.115], [3.545, 0.438, 22.513], [6.413, 2.287, 19.224], [2.132, 5.695, 22.998], [10.415, 7.809, 19.301], [4.903, 9.214, 20.179], [8.753, 2.196, 24.478], [8.755, 9.192, 24.479], [2.558, 5.62, 20.725], [1.017, 0.446, 22.713], [6.268, 3.947, 22.714], [0.695, 9.196, 24.525], [6.554, 5.561, 18.738], [10.049, 0.445, 24.105], [0.146, 4.016, 19.054], [4.021, 8.263, 16.218], [2.133, 9.195, 22.999], [2.676, 3.487, 18.656], [8.754, 5.697, 24.48], [9.091, 1.675, 15.68], [9.092, 3.963, 20.407], [7.6, 2.194, 20.894], [10.117, 2.2, 20.663], [7.48, 5.693, 20.799], [4.973, 6.57, 19.332], [3.711, 7.628, 20.412], [3.882, 0.428, 20.31], [8.796, 7.44, 22.521], [3.503, 9.193, 24.471], [8.797, 0.441, 22.522], [0.695, 2.196, 24.526], [9.469, 0.427, 17.064], [2.346, 9.243, 20.83], [0.967, 5.941, 19.223], [6.269, 0.448, 22.713], [3.544, 3.942, 22.515], [1.016, 3.945, 22.71], [4.797, 7.445, 24.1], [10.027, 5.771, 20.685], [7.385, 9.196, 23.006], [2.131, 2.196, 22.998], [7.986, 9.224, 20.81], [5.943, 2.196, 24.527], [5.244, 3.956, 19.044], [0.763, 5.938, 17.284], [7.815, 3.887, 18.83], [4.796, 0.444, 24.099], [10.049, 3.945, 24.104], [1.097, 2.165, 19.174], [2.411, 2.17, 20.873], [1.018, 7.444, 22.712], [6.27, 7.447, 22.715], [3.689, 3.759, 20.354], [4.797, 3.945, 24.099], [5.943, 5.695, 24.527], [5.084, 0.082, 15.772], [8.874, 0.564, 20.422], [7.789, 7.175, 18.562], [7.383, 2.196, 23.005], [3.502, 2.193, 24.469], [3.504, 5.696, 24.47], [0.696, 5.694, 24.525], [10.049, 7.444, 24.104], [0.48, 9.398, 16.935], [8.721, 7.366, 20.358], [3.546, 7.441, 22.514], [6.163, 2.913, 16.164], [0.691, 1.823, 17.294], [8.794, 3.944, 22.522], [7.384, 5.696, 23.007], [5.943, 9.198, 24.526], [1.336, 9.261, 18.686], [10.435, 0.12, 19.275], [8.172, 9.542, 16.466], [3.755, 1.998, 16.832], [9.386, 7.436, 16.613], [5.13, 0.916, 18.561], [4.022, 9.431, 14.72], [2.462, 7.504, 18.8], [2.455, 4.54, 15.159], [10.477, 3.762, 16.06], [8.377, 5.04, 15.836], [5.198, 8.202, 13.72], [7.092, 1.02, 14.532], [3.835, 5.938, 13.296], [6.636, 4.548, 15.337], [3.331, 6.114, 16.82], [7.979, 0.93, 18.62], [2.54, 0.458, 18.767], [6.103, 9.267, 17.778], [4.964, 2.144, 20.75]]}, "structure_after_r2SCAN": {"cell_angstrom": [10.5, 10.5, 30.0], "elements": "O O O Si O O Si O O Si Si Si O O Si Si O Si O Si O Si Si Si O O Si O Si O O O Si Si O O Si O O Si O O Si O O O O O O O O O O Si O Si Si O O Si O O O O O O O O Si O O O O Hf Hf O O O O O O O O Hf Hf O O Hf O O O Hf O O O O Hf Hf O O O O Hf O Hf O O O Hf O Hf Hf O O O O O Hf Hf Hf O O O Hf Hf O O Hf O Hf O O O Hf O Hf O O O O Hf O Hf O O Sr Sr O Te O O Sr O O Sr O Te Sr O O Sr O", "tags": "011011110011110001000010000011011101011110111101000011001110011110001010212112212221211212111111112222111222212212111221122122111222221121122211111111111111111111", "positions_angstrom": [[9.99, 1.163, 5.67], [6.823, 1.423, 11.121], [4.951, 0.639, 13.067], [6.334, 0.602, 7.46], [10.081, 8.274, 9.645], [9.26, 5.129, 12.013], [0.225, 4.561, 11.537], [0.396, 9.443, 11.683], [8.33, 4.993, 8.162], [7.31, 4.896, 9.426], [0.034, 1.9, 9.636], [4.236, 8.57, 10.125], [8.226, 9.695, 11.014], [0.239, 3.089, 10.781], [10.016, 8.405, 8.05], [2.273, 7.023, 7.28], [2.165, 5.665, 6.382], [8.082, 6.276, 11.803], [5.89, 4.426, 8.746], [10.462, 2.546, 6.459], [2.137, 4.033, 8.451], [7.879, 7.685, 6.236], [4.116, 3.398, 11.361], [8.198, 4.75, 6.545], [9.816, 9.944, 7.549], [5.176, 10.099, 6.908], [4.969, 8.501, 7.13], [7.59, 0.715, 6.441], [7.04, 2.978, 11.627], [7.481, 6.252, 10.284], [8.616, 7.689, 7.674], [4.059, 1.922, 10.733], [2.786, 4.632, 13.509], [9.547, 8.763, 11.09], [2.608, 6.528, 8.805], [7.824, 3.689, 10.374], [9.007, 10.452, 6.224], [3.418, 3.314, 12.819], [3.374, 4.604, 10.583], [7.738, 0.491, 10.177], [2.675, 0.128, 11.978], [3.49, 7.952, 6.685], [5.081, 6.898, 12.643], [8.995, 7.595, 12.068], [9.083, 1.29, 9.885], [6.04, 5.746, 16.382], [8.546, 9.016, 5.473], [1.237, 4.716, 12.848], [6.987, 0.029, 8.825], [0.841, 7.789, 7.329], [8.214, 6.169, 5.702], [1.482, 3.083, 6.098], [4.571, 7.349, 11.163], [4.232, 0.573, 11.66], [6.249, 7.796, 6.392], [5.566, 3.624, 7.347], [2.249, 5.171, 9.588], [6.664, 6.31, 12.67], [1.148, 0.733, 9.881], [2.477, 4.132, 6.866], [10.492, 2.224, 8.041], [7.614, 2.976, 13.089], [4.89, 9.928, 10.701], [2.611, 8.938, 10.04], [5.641, 3.822, 11.568], [5.664, 2.043, 7.66], [4.088, 3.887, 6.719], [4.992, 8.235, 8.718], [1.684, 10.043, 10.854], [6.736, 4.058, 6.299], [0.882, 5.51, 10.388], [9.41, 3.754, 6.115], [3.63, 0.63, 22.043], [6.489, 2.519, 18.612], [2.218, 5.886, 22.528], [10.52, 8.003, 18.886], [4.992, 9.416, 19.807], [8.839, 2.388, 24.008], [8.841, 9.384, 24.009], [2.661, 5.804, 20.257], [1.103, 0.637, 22.243], [6.354, 4.138, 22.243], [0.781, 9.388, 24.055], [6.672, 5.802, 18.357], [10.135, 0.636, 23.635], [0.264, 4.175, 18.61], [3.973, 8.333, 16.039], [2.219, 9.386, 22.528], [2.797, 3.626, 18.199], [8.84, 5.888, 24.01], [9.177, 1.814, 15.265], [9.18, 4.127, 19.938], [7.669, 2.407, 20.374], [10.197, 2.37, 20.208], [7.553, 5.918, 20.346], [5.095, 6.916, 18.779], [3.791, 7.829, 19.955], [3.989, 0.634, 19.847], [8.882, 7.631, 22.05], [3.589, 9.384, 24.001], [8.883, 0.632, 22.052], [0.78, 2.388, 24.056], [9.571, 0.578, 16.635], [2.428, 9.418, 20.36], [1.039, 6.131, 18.78], [6.355, 0.639, 22.242], [3.629, 4.134, 22.045], [1.101, 4.136, 22.24], [4.882, 7.636, 23.63], [10.1, 5.941, 20.228], [7.47, 9.388, 22.536], [2.217, 2.388, 22.527], [8.057, 9.417, 20.336], [6.028, 2.387, 24.056], [5.35, 4.267, 18.708], [0.835, 6.121, 16.845], [7.941, 4.134, 18.353], [4.882, 0.636, 23.628], [10.135, 4.136, 23.634], [1.184, 2.317, 18.744], [2.491, 2.331, 20.417], [1.104, 7.636, 22.242], [6.356, 7.638, 22.244], [3.775, 3.926, 19.912], [4.882, 4.136, 23.629], [6.029, 5.886, 24.057], [5.183, 0.067, 15.538], [8.928, 0.766, 19.951], [7.926, 7.392, 18.109], [7.469, 2.388, 22.534], [3.587, 2.385, 23.998], [3.589, 5.888, 24.0], [0.782, 5.886, 24.054], [10.134, 7.636, 23.634], [0.567, 9.55, 16.492], [8.834, 7.572, 19.912], [3.631, 7.632, 22.043], [6.345, 2.941, 16.278], [0.804, 1.948, 16.859], [8.88, 4.135, 22.052], [7.47, 5.887, 22.536], [6.029, 9.389, 24.056], [1.434, 9.426, 18.236], [10.523, 0.277, 18.852], [8.258, 9.712, 15.985], [3.691, 2.066, 16.374], [9.47, 7.593, 16.127], [5.208, 1.073, 18.128], [4.051, 9.458, 14.565], [2.529, 7.657, 18.372], [2.65, 4.364, 15.068], [10.577, 3.902, 15.701], [8.46, 5.091, 15.42], [5.238, 8.215, 13.6], [7.222, 0.837, 14.249], [3.893, 5.894, 13.244], [6.747, 4.436, 15.137], [3.525, 6.109, 16.598], [8.073, 1.108, 18.133], [2.631, 0.622, 18.302], [6.246, 9.393, 17.518], [5.056, 2.346, 20.245]]}, "run_times": ["melt and quench of 2 cells with the learned potential PET-MAD, 64 runs (162 atoms): 2,706 to 5,179 s each on 4 vCPUs (AMD EPYC, Intel Xeon).", "r²SCAN relaxation, 128 runs (162 atoms): 121 to 1,333 s each on 16 vCPUs (AMD EPYC, Intel Xeon).", "HSE06 single point, 4 runs (162 atoms): 609 to 1,243 s each on 16 vCPUs (AMD EPYC, Intel Xeon)."]}